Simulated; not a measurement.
{"formula": "Ca11Fe2N10", "space_group": "Cm", "property": "electric field gradients and quadrupole couplings", "method": {"name": "r²SCAN", "program": "dft", "known_error": "In our tests on 74 crystals, none a known magnet or with a U, 83 quadrupole couplings lay typically 10% from the measured ones, but small ones can be far off, and in four salts with nearly degenerate d orbitals Fe's Mössbauer splittings were mostly 1.6 to 3 times too large."}, "notes": ["The gradients are for atoms at rest. Vzz is the tensor's principal value of largest size. A coupling is the size of eQVzz/h, for the isotope's tabulated quadrupole moment Q (Stone, IAEA, INDC(NDS)-0833, 2021). A site's number counts its element's sites in the structure's order.", "The gradients are those of the magnetic state, whose order, uneven filling of the orbitals or slight distortion can give a site a gradient or an asymmetry that the structure's symmetry forbids. Where it makes a site's atoms differ, the largest is given. An NQR line leaves out the hyperfine field of that order, which would split it.", "The remaining notes are on the crystal's structure and ground state.", "r²SCAN can choose the wrong magnetic order, or give one to a crystal that really has none."], "caution": "Some of these results are doubtful; see the notes after them.", "values": {"sites": {"Ca1": {"Vzz_1e21_V_per_m2": 3.45, "asymmetry": 0.49, "isotope": "43Ca", "quadrupole_coupling_size_MHz": 3.4, "highest_NQR_line_MHz": 0.711}, "Ca2": {"Vzz_1e21_V_per_m2": -8.39, "asymmetry": 0.15, "isotope": "43Ca", "quadrupole_coupling_size_MHz": 8.28, "highest_NQR_line_MHz": 1.77}, "Ca3": {"Vzz_1e21_V_per_m2": 4.71, "asymmetry": 0.18, "isotope": "43Ca", "quadrupole_coupling_size_MHz": 4.64, "highest_NQR_line_MHz": 0.991}, "Ca4": {"Vzz_1e21_V_per_m2": 4.9, "asymmetry": 0.65, "isotope": "43Ca", "quadrupole_coupling_size_MHz": 4.83, "highest_NQR_line_MHz": 0.989}, "Ca5": {"Vzz_1e21_V_per_m2": 4.69, "asymmetry": 0.39, "isotope": "43Ca", "quadrupole_coupling_size_MHz": 4.62, "highest_NQR_line_MHz": 0.975}, "Ca6": {"Vzz_1e21_V_per_m2": 5.02, "asymmetry": 0.18, "isotope": "43Ca", "quadrupole_coupling_size_MHz": 4.96, "highest_NQR_line_MHz": 1.06}, "Ca7": {"Vzz_1e21_V_per_m2": 3.15, "asymmetry": 0.54, "isotope": "43Ca", "quadrupole_coupling_size_MHz": 3.11, "highest_NQR_line_MHz": 0.646}, "Fe1": {"Vzz_1e21_V_per_m2": -6.98, "asymmetry": 0.25}, "Fe2": {"Vzz_1e21_V_per_m2": -6.33, "asymmetry": 0.14}, "N1": {"Vzz_1e21_V_per_m2": 0.95, "asymmetry": 0.36, "Vzz_axis": "at 24° to its shortest bond (to Fe)", "isotope": "14N", "quadrupole_coupling_size_MHz": 0.469, "highest_NQR_line_MHz": 0.394}, "N2": {"Vzz_1e21_V_per_m2": 0.93, "asymmetry": 0.99, "isotope": "14N", "quadrupole_coupling_size_MHz": 0.461, "highest_NQR_line_MHz": 0.46}, "N3": {"Vzz_1e21_V_per_m2": -0.55, "asymmetry": 0.16, "Vzz_axis": "at 34° to its shortest bond (to Ca)", "isotope": "14N", "quadrupole_coupling_size_MHz": 0.27, "highest_NQR_line_MHz": 0.213}, "N4": {"Vzz_1e21_V_per_m2": 2.78, "asymmetry": 0.48, "Vzz_axis": "at 33° to its shortest bond (to Ca)", "isotope": "14N", "quadrupole_coupling_size_MHz": 1.38, "highest_NQR_line_MHz": 1.2}, "N5": {"Vzz_1e21_V_per_m2": -0.75, "asymmetry": 0.18, "Vzz_axis": "at 78° to its shortest bond (to Fe)", "isotope": "14N", "quadrupole_coupling_size_MHz": 0.37, "highest_NQR_line_MHz": 0.294}, "N6": {"Vzz_1e21_V_per_m2": -0.89, "asymmetry": 0.55, "Vzz_axis": "at 87° to its shortest bond (to Fe)", "isotope": "14N", "quadrupole_coupling_size_MHz": 0.439, "highest_NQR_line_MHz": 0.389}}}, "structure": {"cell": {"a": 6.299, "b": 10.379, "c": 12.312, "beta": 94.23}, "sites": [["Ca", "2a", 0, 0, 0], ["Ca", "2a", -0.201, 0, 0.6349], ["Ca", "2a", 0.2263, 0, 0.256], ["Ca", "4b", 0.2058, 0.2082, 0.5021], ["Ca", "4b", 0.3261, 0.3067, 0.2484], ["Ca", "4b", 0.4046, 0.1952, 1.0167], ["Ca", "4b", 0.2531, 0.1994, 0.7562], ["Fe", "2a", 0.6388, 0, 0.3856], ["Fe", "2a", 0.5814, 0, 0.8781], ["N", "2a", 0.3119, 0, 0.8886], ["N", "2a", 0.9039, 0, 0.3644], ["N", "4b", 0.1147, 0.1661, 0.1318], ["N", "4b", -0.0391, 0.1978, 0.6321], ["N", "4b", 0.2128, 0.3578, 0.9023], ["N", "4b", 0.5015, 0.1433, 0.3692]], "relaxed_in": "r²SCAN", "starting_structure": "a calculated one from the Materials Project"}, "ground_state": {"method": "r²SCAN", "program": "dft", "energy_above_hull_meV_per_atom": 38, "magnetic_order": "ferrimagnetic", "kind_of_order_is_decided_in_this_method": false}, "notes_on_the_results": {"notes": ["By Löwdin's projections, N1's p orbital along the axis of Vzz holds 1.35 electrons, and the two across it 1.45 each on average; N2's p orbital along the axis of Vzz holds 1.35 electrons, and the two across it 1.43 each on average; N4's p orbital along the axis of Vzz holds 1.39 electrons, and the two across it 1.47 each on average. These counts move charge from anions to cations, so they compare only between sites with like neighbours, and to about 0.03 electron. In our tests an imbalance of under 0.2 electron followed the gradient poorly.", "Where the asymmetry is near 1, Vzz's sign and axis say little.", "The remaining notes are on the crystal's structure and ground state.", "The crystal's relaxation moved far from the starting structure.", "The magnetic order is undecided, since the lowest states are too close to rank with confidence. Its opposed Fe moments are equal, as in an antiferromagnet, and it counts as ferrimagnetic only because no symmetry relates their sites.", "The gap depends on the order: in r²SCAN and on the same k-points, another state, with a net moment of 4.0 μB per formula unit, has a gap that is 0.06 eV narrower.", "Without a U, the gap in r²SCAN of a compound with moments on an open d shell can be several times too narrow."]}, "run_times": {"this_property": ["r²SCAN single point with electric field gradients (23 atoms, 96 k-points, spin-polarised): 66 s on 16 vCPUs (AMD EPYC).", "r²SCAN single point (23 atoms, 96 k-points, spin-polarised): 65 s on 16 vCPUs (AMD EPYC).", "Together these used 35 vCPU-minutes."]}}